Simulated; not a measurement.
{"formula": "BaNiPuS4", "space_group": "P-1", "property": "refractive index and optical absorption", "method": {"name": "r²SCAN by independent particles, moved to HSE06's gap, without excitons, local fields, phonons or spin–orbit coupling", "program": "dft", "known_error": "We have no test on magnets, and in our tests on 54 other crystals with direct gaps over 1.2 eV, it missed the refractive index measured below the gap by 3% on average."}, "notes": ["Spin–orbit coupling, which is left out, splits a partly filled f shell, and may change the gap and this spectrum markedly.", "HSE06 can open a false gap in a magnetic chalcogenide, pnictide or intermetallic compound of V, Cr, Fe, Co or Ni that is really a metal, or make a real gap far too wide: in one of our tests three times the measured one.", "The onsets share the error of HSE06's gap. We have no test on such magnets, and in our tests on four magnetic dioxides of actinides HSE06 missed the measured gap by 0.3 eV on average.", "The remaining notes are on the crystal's structure and ground state.", "A partly filled 5f shell has several states in r²SCAN, and a calculation can end in one that is up to 0.1 eV per atom above the lowest, with another gap and another ranking of the magnetic orders. An order of the 5f electrons can distort a crystal far more here than it really does: in our tests it strained a cubic one by 3.5%.", "r²SCAN puts the filled 5f levels of plutonium too high and the empty ones too low, so the real gap may be much wider than r²SCAN's.", "r²SCAN can choose the wrong magnetic order, or give one to a crystal that really has none."], "caution": "Some of these results are doubtful; see the notes after them.", "values": {"refractive_index_at_long_wavelengths": 3.48, "electronic_permittivity": 12.1, "refractive_index_at_589_nm": 2.08, "refractive_index_at_589_nm_by_polarisation": {"at 28° from a": 1.55, "at 32° from b": 2.15, "perpendicular to the ab plane": 2.71}, "birefringence_at_long_wavelengths": 0.985, "birefringence_at_589_nm": 1.162, "abbe_number": null, "onset_of_direct_absorption_at_1_per_μm_eV": 0.79, "onset_above_band_gap_eV": 0.03, "onset_of_direct_absorption_at_10_per_μm_eV": 0.93, "direct_absorption_at_589_nm_per_μm": 25, "efficiency_of_an_ideal_solar_cell_0.5_μm_thick_by_direct_absorption_percent": 24.4}, "structure": {"cell": {"a": 6.336, "b": 6.504, "c": 8.485, "alpha": 71.5, "beta": 89.16, "gamma": 85.39}, "sites": [["Ba", "2i", 0.25, 0.244, 0.0646], ["Ni", "2i", 0.2369, 0.7343, 0.6805], ["Pu", "2i", 0.2948, 0.2573, 0.5608], ["S", "2i", 0.0005, 0.5003, 0.2978], ["S", "2i", 0.2464, 0.9313, 0.8498], ["S", "2i", 0.2721, 0.935, 0.4199], ["S", "2i", 0.4891, 0.517, 0.2713]], "relaxed_in": "r²SCAN", "starting_structure": "a calculated one from the Alexandria database"}, "ground_state": {"method": "r²SCAN", "program": "dft", "energy_above_hull_meV_per_atom": 62, "magnetic_order": "antiferromagnetic"}, "notes_on_the_results": {"notes": ["Every transition is moved up by 0.43 eV, which makes the least direct gap 0.77 eV, as in HSE06. That is also its band gap, to within 0.02 eV.", "The transition across r²SCAN's least direct gap is forbidden or nearly so: its Kane energy 2|p|²/m is under 0.01 eV. No transition at that point up to 3.0 eV higher has a mean Kane energy of 1 eV.", "Some polarisation reaches 1 per μm at 0.77 eV, and at 0.89 eV all of them do, a spread of 0.12 eV. The first polarisation lies at 26° from b and the last at 19° from c, 80° apart.", "Up to 8 eV, the mean ε₂, smoothed by 0.1 eV, has peaks of 11 at 1.2 eV and 10 at 1.8 eV.", "Light of 589 nm lies above the direct gap, so the index there is the real part of a complex one, which we haven't tested and which can change fast with the wavelength. The mean index doesn't rise from 656 nm to 486, where it is 2.43 and 2.13, so it has no Abbe number.", "Sunlight (AM1.5G) offers 57.0 mA/cm² above the band gap of 0.76 eV, of which a film 500 nm thick on a mirror, with no reflection at its front, absorbs 55.3. With only the radiative loss of a perfect absorber with that gap, a film's efficiency would be 24.4%. That is as uncertain as the absorption near the edge.", "The shift exceeds the gap that it corrects, so the strength of the absorption near the edge is uncertain. Where that absorption is strong, the index is uncertain too, even at long wavelengths. In a magnet one shift for all transitions is crude, and those within an ion's own shell, which colour many such crystals, are missing. With Pu, spin–orbit coupling could lower the edge by anything from almost nothing to about 1.2 eV, and no value from this spectrum is corrected for that. If p, d or f levels of Pu form a band edge, spin–orbit coupling mixes them, which can brighten a weak or forbidden transition, though not one that parity forbids, and can shrink the spread between polarisations. r²SCAN misplaces the f levels of Pu, so the transitions from or to them are unreliable.", "The remaining notes are on the crystal's structure and ground state.", "The crystal's relaxation began in space group P2_1/m with 14 atoms in the primitive cell, and didn't keep that symmetry.", "The ground state's moments on plutonium are the spins alone, without the orbital moments that spin–orbit coupling brings. The real moments on plutonium, and their order, may be quite different, or they may vanish.", "The ground state's band edges weren't searched for again with spin–orbit coupling, so its gap with that may be too wide."]}, "run_times": {"this_property": ["HSE06 single point with band energies, 2 runs (28 atoms, 18 k-points, bands at 7 k-points, spin-polarised): 1.9 to 3.4 h each on 32 vCPUs (Intel Xeon).", "PBEsol+U single point, 2 runs (28 atoms, 6 k-points, spin-polarised): 1.9 to 4.1 min each on 4 vCPUs (Intel Xeon).", "PBEsol+U search for the lowest filling of the orbitals (28 atoms, 6 k-points, spin-polarised, light settings): 17 min on 4 vCPUs (Intel Xeon).", "r²SCAN single point with independent-particle optics, with its SCF unconverged (28 atoms, 144 k-points, 210 empty bands, spin-polarised): 40 min on 16 vCPUs (Intel Xeon).", "r²SCAN single point with independent-particle optics, 2 runs (28 atoms, 144 k-points, spin-polarised): 25 min (1 k-point for the optics, 123 empty bands) and 1.9 h (210 empty bands, k·p interpolation between the k-points) on 16 vCPUs (Intel Xeon).", "Together these used 216 vCPU-hours."]}}